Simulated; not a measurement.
{"formula": "MnCoSi", "space_group": "Pnma", "property": "vacancy", "of": {"defect": "Mn vacancy", "ends_as": "Co on Mn's site beside a vacancy of Co", "charge": 0}, "method": {"name": "r²SCAN supercell, relaxed in a fixed cell", "program": "dft", "known_error": "In 25 pure metals the vacancy's energy was 0.3 eV from the measured one on average and up to 1.1 eV off; no alloy or metallic compound was checked, and of magnetic compounds only two oxides, whose O vacancies were 0.3 and 0.9 eV too high."}, "notes": ["Those differ slightly, which adds to the error of any difference between the runs, and can by itself fail a check.", "It is in a ferromagnetic supercell of 72 atoms that repeats every 9.6 Å.", "In the compound the chemical potential of Mn is at most its element's, and wherever it is lower, the vacancy costs less by as much.", "The remaining notes are on the crystal's structure and ground state.", "r²SCAN can give a metal moments that are too large, or that the real one lacks, and can choose the wrong order.", "r²SCAN's large moments on Mn made several metals' volumes over 5% too large in our tests."], "values": {"formation_energy_with_its_atom_put_in_its_element_eV": 2.17, "the_same_with_no_atom_moved_eV": 2.55, "element_as": "antiferromagnetic δ-Mn (space group Im-3m, lower in r²SCAN than its usual form)", "change_of_net_moment_muB": -4.1}, "structure": {"cell": {"a": 5.764, "b": 3.705, "c": 6.743}, "sites": [["Mn", "4c", 0.0165, 0.25, 0.1872], ["Co", "4c", 0.1615, 0.25, 0.5581], ["Si", "4c", 0.2757, 0.25, 0.8784]], "relaxed_in": "r²SCAN", "starting_structure": "a measured one from the Crystallography Open Database"}, "ground_state": {"method": "r²SCAN", "program": "dft", "energy_above_hull_meV_per_atom": 0, "magnetic_order": "ferromagnetic"}, "notes_on_the_results": {"notes": ["Relaxing moves the nearest atoms: 5 Si by 0.05 to 0.16 Å inwards; 6 Co by between 2.71 Å inwards and 0.07 Å outwards; 2 Mn by 0.04 Å inwards. One Co atom moves into the empty site and leaves its own, so the defect is an antisite beside a vacancy of Co. The distances that shorten by 0.4 Å or more, to under 3.6 Å, are 1 Co–Si from 3.57 to 2.47 Å, 1 Co–Si from 5.14 to 2.47 Å, 1 Co–Co from 3.98 to 2.65 Å, 1 Co–Si from 4.34 to 2.51 Å, 1 Co–Co from 4.39 to 2.70 Å, 1 Co–Co from 3.87 to 2.74 Å and 5 more, which may include new bonds.", "A learned potential (PET-OMat) gave DFT its first guess, and found no other low minimum by pushing the atoms around this vacancy. The potential also relaxed nearby atoms of other elements into the empty site. Only its lowest result was a further starting structure for DFT, with one Co moved in from 2.8 Å away. That led to the lowest form. A form with the site still empty could persist behind a barrier, which wasn't calculated. Such a search can miss a still lower form. Also relaxed: the same site from its first guess, 0.06 eV higher (its largest move is Si's 0.17 Å)."]}, "run_times": {"this_property": ["The learned potential PET-OMat, relaxations of a supercell with a vacancy (71 atoms, 1 defect position): 37 s on 16 vCPUs (AMD EPYC).", "r²SCAN relaxation in a fixed cell, 3 runs (18 k-points, spin-polarised): from 2.2 min (71 atoms, 4 steps) to 7.4 min (72 atoms, 4 steps) on 16 vCPUs, summing to 16 min.", "r²SCAN single point, 4 runs (spin-polarised): from 2.1 min (12 atoms, 1,080 k-points) to 17 min (71 atoms, 180 k-points) on 16 vCPUs, summing to 25 min.", "r²SCAN single point (12 atoms, 108 k-points, spin-polarised): 33 s on 4 vCPUs (AMD EPYC 9R45).", "r²SCAN single point (71 atoms, 180 k-points, spin-polarised): 22 min on 32 vCPUs (Intel Xeon).", "r²SCAN single point (71 atoms, 18 k-points, spin-polarised): 21 min on 16 vCPUs (Intel Xeon).", "Together these used 28 vCPU-hours.", "Its runs, timed or not, include those on the perfect crystal, but not any shared ones behind its element's energy.", "Besides those, the learned potential PET-OMat, relaxations with an atom of another element moved into the empty site: 9 min on 16 vCPUs (AMD EPYC), for 64 vacancies at once."]}}